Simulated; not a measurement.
{"formula": "Sr2MnNbO6", "space_group": "I4/m", "property": "orbital make-up of the electronic states", "method": {"name": "r²SCAN+U (U = 1.7 eV on Mn), with Löwdin's projections of the states", "program": "our DFT code", "known_error": "In our tests on eleven compounds of Cr to Ni, VASP's U, which acts on other orbitals than our DFT code's, gave the d states 1 to 9 points more of the valence edge, in one made the lowest empty state another band's, and moved the d states' centre up by up to 0.4 eV and the anion's p down by up to 0.6 in the five where those were compared, while another choice of orbitals often changes a share by 10 to 60% of itself."}, "notes": ["Our DFT code projects the states on free atoms' orbitals, made orthogonal by Löwdin's method, and our own script averages over energy, so counts and shares are approximate.", "A shell's centre is the mean energy of the middle 80% of its filled states, over all its element's atoms, and its marks are the means around their 10% and 90% points. Its count includes its share of the bonds, so a formally empty shell has one too.", "What a shell has below the lowest energy that is counted, as in the 2s bands of N, O and F, is left out, so its count can be short.", "Energies are from the valence-band top, and states are counted down to −12 eV. A shell may have gaps between its marks, so its centre is a mean and needn't be a level. Weight in a distant band can pull a mark far out, and the centre too.", "The U lowers the filled states of the shell that it acts on and raises the empty ones, so these figures depend on its size.", "The shares of the highest filled and the lowest empty state are means over any states that are degenerate with them. Those within 0.3 eV can differ, since a flatter band nearby can outweigh that state.", "The rest of the states lies in shells that aren't named, such as most elements' outer s, or in no orbital, as between the atoms. Most metals' empty p shells aren't projected on, so their neighbours' counts and shares take in part of that weight.", "The empty d shell of Sr is projected on for the shares, and not for the counts.", "The d shell of Sr is wide enough to take in part of the neighbours' states, so its weight in the filled states can be too high.", "The remaining notes are on the crystal's structure and ground state.", "In our tests on oxides, the gap in r²SCAN with a U missed measured ones by 0.5 eV on average, and was about as often too wide as too narrow.", "r²SCAN+U can choose the wrong magnetic order, or give one to a crystal that really has none."], "caution": "The crystal's structure or ground state is in some doubt; see the notes after the results.", "structure": {"cell": {"a": 5.675, "c": 7.766}, "sites": [["Sr", "4d", 0, 0.5, 0.25], ["Mn", "2a", 0, 0, 0], ["Nb", "2b", 0, 0, 0.5], ["O", "4e", 0, 0, 0.243], ["O", "8h", 0.223, 0.2899, 0]], "relaxed_in": "r²SCAN+U (U = 1.7 eV on Mn)", "starting_structure": "a calculated one from the Materials Project"}, "values": {"filled_shells": {"Mn 3d": {"electrons_per_atom": 4.9, "centre_eV": -4.4, "lower_mark_eV": -6.3, "upper_mark_eV": -1.5}, "Nb 4d": {"electrons_per_atom": 2.6, "centre_eV": -5.25, "lower_mark_eV": -6.5, "upper_mark_eV": -3.6}, "O 2p": {"electrons_per_atom": 5.1, "centre_eV": -3.74, "lower_mark_eV": -6.0, "upper_mark_eV": -2.0}}, "shares_within_0.3_eV_of_the_valence_band_top_percent": {"O 2p": 55, "Mn 3d": 39, "Nb 4d": 1, "the rest": 5}, "shares_within_0.3_eV_of_the_conduction_band_bottom_percent": {"Mn 3d": 59, "O 2p": 20, "Nb 4d": 10, "the rest": 10}, "shares_of_the_highest_filled_state_percent": {"O 2p": 58, "Mn 3d": 38, "the rest": 4}, "shares_of_the_lowest_empty_state_percent": {"Mn 3d": 62, "O 2p": 14, "Nb 4d": 12, "the rest": 12}}, "ground_state": {"method": "r²SCAN+U", "program": "our DFT code", "energy_above_hull_meV_per_atom": 9, "magnetic_order": "antiferromagnetic"}, "notes_on_the_results": {"notes": ["The remaining notes are on the crystal's structure and ground state.", "The crystal lies 9 meV per atom above another structure of this formula, one from the Materials Project in space group P2_1/m.", "The electrons with a U may settle in several states, and this is the lowest that a search found in this cell."]}, "run_times": {"this_property": ["Our DFT code, r²SCAN+U single point with density of states, 2 runs (20 atoms, 144 k-points, 700-point k-mesh for the density of states, spin-polarised): 88 to 98 s each on 16 vCPUs (AMD EPYC).", "Of these, the runs added for the analysis of the shells (methods run: r²SCAN+U) used 26 vCPU-minutes.", "Of these, the runs added for the analysis of the band edges (methods run: r²SCAN+U) used 23 vCPU-minutes.", "A calculation may also rest on runs that weren't added for it."]}}